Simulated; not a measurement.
{"formula": "Ga4GeSb2Se", "space_group": "I-42m", "property": "Pockels effect", "method": {"name": "r²SCAN perturbation theory for χ⁽²⁾, the Raman tensors and the Born charges, and r²SCAN+rVV10 finite displacements for the vibrations at Γ, in a clamped cell at 0 K and at low optical frequency", "program": "The DFT code, with our own scripts for combining those by Veithen, Gonze and Ghosez's formula", "known_error": "The error of these figures isn't known, since our tests against measurement counted no such run."}, "notes": ["If spin–orbit coupling, which this response leaves out, makes the real gap narrower than r²SCAN's is without it, the electrons' response is probably larger, and if it closes or inverts the gap these values don't hold.", "The remaining notes are on the crystal's structure and ground state.", "The ground state's two gaps alone don't show whether spin–orbit coupling has inverted the bands.", "With spin–orbit coupling a gap in r²SCAN+rVV10 is usually too narrow, unless the bands are inverted, so it needn't be nearer the real one than the gap without."], "caution": "Some of these results are doubtful; see the notes after them.", "values": {"largest_r_pm_per_V": null, "largest_n3r_pm_per_V": null, "largest_n3r_over_the_permittivity_along_the_field_pm_per_V": null}, "structure": {"cell": {"a": 5.921, "c": 11.854}, "sites": [["Ga", "8i", 0.2395, 0.2395, 0.1182], ["Ge", "2a", 0, 0, 0], ["Sb", "4d", 0, 0.5, 0.25], ["Se", "2b", 0, 0, 0.5]], "relaxed_in": "r²SCAN+rVV10", "starting_structure": "a calculated one from the Alexandria database"}, "ground_state": {"method": "r²SCAN+rVV10", "program": "dft", "energy_above_hull_meV_per_atom": 27, "magnetic_order": "none"}, "notes_on_the_results": {"notes": ["This run failed a check, so its figures are only in these notes, as calculated, and aren't given as values. In r²SCAN+rVV10 the least direct gap is only 0.37 eV, under our limit of 0.7 eV, below which a response of third order depends strongly on the gap, and may not be converged.", "The electrons' response keeps r²SCAN's own gap, which is about 0.4 eV on its k-mesh, though a mesh can miss the band edges. The cell is clamped, as above its acoustic resonances, so the part that a piezoelectric strain adds is left out.", "r in pm/V, with its electrons' and its ions' parts in brackets, and x, y and z along a, b and c: r₆₃ = +4.91 (+6.16, −1.25), r₄₁ = +4.69 (+6.01, −1.32), and symmetry gives the rest.", "The largest coefficient for any polarisation of the light and direction of the field is 5.51 pm/V, for light polarised at θ = 56° from z and φ = 45° from x, and a field at θ = 52° from z and φ = 45° from x. The clamped permittivity along that field is 17.2.", "Of that coefficient, taken as positive, the electrons give +7.00 pm/V and the ions −1.49. The ions' largest parts come from the vibrations at 227 cm⁻¹ (−0.44 pm/V, with its kinetic energy 61% on Ga and 38% on Sb), 261 cm⁻¹ (−0.39 pm/V, with 48% on Ga and 45% on Ge) and 192 cm⁻¹ (−0.31 pm/V, with 45% on Sb, 35% on Ga and 17% on Ge).", "The electrons' refractive index n at low frequency is 3.786 for light polarised across c and 3.833 along it. A field E changes the refractive index n by −n³rE/2.", "The product n³r reaches 302 pm/V, for about the same light and field as r.", "The ratio of n³r to the clamped permittivity along the field reaches 17.6 pm/V, for about the same light and field as r.", "The remaining notes are on the crystal's structure and ground state.", "In r²SCAN+rVV10, a gap as narrow as this crystal's is often half the real one, or less."]}, "run_times": {"this_property": ["r²SCAN DFPT Raman tensors and χ⁽²⁾ with their ground state (8 atoms, 4×4×4 k-mesh, 9×9×9 k-mesh for the density and further k-points of its own for the field's response): 45 min on 16 vCPUs (AMD EPYC).", "r²SCAN+rVV10 finite-difference Γ-point phonons with their ground state (8 atoms, 200 k-points): 85 s on 16 vCPUs (AMD EPYC).", "r²SCAN DFPT permittivity and Born charges with their ground state (8 atoms, 200 k-points, further k-points of its own for the field's response): 3.4 min on 4 vCPUs (Intel Xeon 6975P-C).", "Together these used 13 vCPU-hours."]}}